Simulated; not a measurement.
{"formula": "C12H12N10NiO4S2", "space_group": "P-1", "property": "electric field gradients and quadrupole couplings", "method": {"name": "r²SCAN+rVV10", "program": "our DFT code", "known_error": "In our tests on 74 crystals, none a known magnet or with a U, 83 quadrupole couplings lay typically 10% from the measured ones, but small ones can be far off, and in four salts with nearly degenerate d orbitals Fe's Mössbauer splittings were mostly 1.6 to 3 times too large."}, "notes": ["The gradients are for atoms at rest. Vzz is the tensor's principal value of largest size. A coupling is the size of eQVzz/h, for the isotope's tabulated quadrupole moment Q (Stone, IAEA, INDC(NDS)-0833, 2021). A site's number counts its element's sites in the structure's order.", "The gradient at Ni is less sure than the known error says. In our repeats of gradients over 0.3 × 10²¹ V/m² that passed our other checks, our DFT code's and VASP's sizes differed by over a quarter at 17 of 48 sites of Ni and 12 of 44 of Ir, against 4% of all others.", "The gradients are those of the magnetic state, whose order, uneven filling of the orbitals or slight distortion can give a site a gradient or an asymmetry that the structure's symmetry forbids. Where it makes a site's atoms differ, the largest is given. An NQR line leaves out the hyperfine field of that order, which would split it.", "Our tests had no ²H, and no ¹⁴N in a molecule. Where water or a CH₃, NH₃ or NH₄ group turns, a measured coupling is an average, and can be far smaller.", "The remaining notes are on the crystal's structure and ground state.", "Without a U, the gap in r²SCAN+rVV10 of a compound with moments on an open d shell can be several times too narrow.", "r²SCAN+rVV10 can choose the wrong magnetic order, or give one to a crystal that really has none."], "caution": "Some of these results are doubtful; see the notes after them.", "values": {"sites": {"Ni": {"Vzz_1e21_V_per_m2": -2.82, "asymmetry": 0.67, "isotope": "61Ni", "quadrupole_coupling_size_MHz": 11.1, "highest_NQR_line_MHz": 5.93}, "C1": {"Vzz_1e21_V_per_m2": -2.72, "asymmetry": 0.61}, "C2": {"Vzz_1e21_V_per_m2": -1.21, "asymmetry": 0.08}, "C3": {"Vzz_1e21_V_per_m2": -3.89, "asymmetry": 0.46}, "C4": {"Vzz_1e21_V_per_m2": -3.31, "asymmetry": 0.06}, "C5": {"Vzz_1e21_V_per_m2": 2.88, "asymmetry": 0.97}, "C6": {"Vzz_1e21_V_per_m2": 1.71, "asymmetry": 0.72}, "O1": {"Vzz_1e21_V_per_m2": -12.9, "asymmetry": 0.74, "isotope": "17O", "quadrupole_coupling_size_MHz": 8.01, "highest_NQR_line_MHz": 2.21}, "O2": {"Vzz_1e21_V_per_m2": -12.8, "asymmetry": 0.71, "isotope": "17O", "quadrupole_coupling_size_MHz": 7.92, "highest_NQR_line_MHz": 2.2}, "N1": {"Vzz_1e21_V_per_m2": 9.3, "asymmetry": 0.9, "Vzz_axis": "at 59° to its shortest bond (to C)", "isotope": "14N", "quadrupole_coupling_size_MHz": 4.6, "highest_NQR_line_MHz": 4.48}, "N2": {"Vzz_1e21_V_per_m2": -4.92, "asymmetry": 0.98, "isotope": "14N", "quadrupole_coupling_size_MHz": 2.43, "highest_NQR_line_MHz": 2.42}, "N3": {"Vzz_1e21_V_per_m2": -6.09, "asymmetry": 0.53, "Vzz_axis": "at 90° to its shortest bond (to C)", "isotope": "14N", "quadrupole_coupling_size_MHz": 3.01, "highest_NQR_line_MHz": 2.66}, "N4": {"Vzz_1e21_V_per_m2": -2.9, "asymmetry": 0.12, "Vzz_axis": "towards a neighbouring C", "isotope": "14N", "quadrupole_coupling_size_MHz": 1.43, "highest_NQR_line_MHz": 1.12}, "N5": {"Vzz_1e21_V_per_m2": -5.53, "asymmetry": 0.72, "Vzz_axis": "at 89° to the line to its nearest atom, an H", "isotope": "14N", "quadrupole_coupling_size_MHz": 2.74, "highest_NQR_line_MHz": 2.54}, "H1": {"Vzz_1e21_V_per_m2": 3.35, "asymmetry": 0.11, "isotope": "2H", "quadrupole_coupling_size_MHz": 0.232, "highest_NQR_line_MHz": 0.18}, "H2": {"Vzz_1e21_V_per_m2": 3.61, "asymmetry": 0.12, "isotope": "2H", "quadrupole_coupling_size_MHz": 0.249, "highest_NQR_line_MHz": 0.194}, "H3": {"Vzz_1e21_V_per_m2": 2.86, "asymmetry": 0.07, "isotope": "2H", "quadrupole_coupling_size_MHz": 0.197, "highest_NQR_line_MHz": 0.151}, "H4": {"Vzz_1e21_V_per_m2": 2.7, "asymmetry": 0.06, "isotope": "2H", "quadrupole_coupling_size_MHz": 0.186, "highest_NQR_line_MHz": 0.143}, "H5": {"Vzz_1e21_V_per_m2": 2.47, "asymmetry": 0.23, "isotope": "2H", "quadrupole_coupling_size_MHz": 0.171, "highest_NQR_line_MHz": 0.138}, "H6": {"Vzz_1e21_V_per_m2": 2.84, "asymmetry": 0.09, "isotope": "2H", "quadrupole_coupling_size_MHz": 0.196, "highest_NQR_line_MHz": 0.152}, "S": {"Vzz_1e21_V_per_m2": 21.4, "asymmetry": 0.05, "isotope": "33S", "quadrupole_coupling_size_MHz": 35.9, "highest_NQR_line_MHz": 18.0}}}, "structure": {"cell": {"a": 7.529, "b": 7.887, "c": 8.839, "alpha": 106.2, "beta": 108.46, "gamma": 104.16}, "sites": [["Ni", "1a", 0, 0, 0], ["C", "2i", 0.0242, 0.1729, 0.7381], ["C", "2i", 0.226, 0.0833, 0.3989], ["C", "2i", 0.3728, 0.0361, 0.6592], ["C", "2i", 0.4592, 0.2286, 0.1233], ["C", "2i", 0.4689, 0.6779, 0.3757], ["C", "2i", 0.4733, 0.7961, 0.2777], ["O", "2i", 0.0154, 0.7317, 0.9288], ["O", "2i", 0.3359, 0.5205, 0.3245], ["N", "2i", 0.0624, 0.8122, 0.4095], ["N", "2i", 0.0691, 0.9905, 0.2476], ["N", "2i", 0.2259, 0.9783, 0.4978], ["N", "2i", 0.2943, 0.1158, 0.0558], ["N", "2i", 0.3749, 0.2528, 0.4628], ["H", "2i", 0.1104, 0.3731, 0.1557], ["H", "2i", 0.1155, 0.7216, 0.8817], ["H", "2i", 0.16, 0.2828, 0.8412], ["H", "2i", 0.3542, 0.9408, 0.7255], ["H", "2i", 0.3654, 0.3449, 0.3989], ["H", "2i", 0.3531, 0.7448, 0.1505], ["S", "2i", 0.3134, 0.6145, 0.7726]], "relaxed_in": "r²SCAN+rVV10", "starting_structure": "a measured one from the Crystallography Open Database"}, "ground_state": {"method": "r²SCAN+rVV10", "program": "our DFT code", "energy_above_hull_meV_per_atom": 210, "magnetic_order": "ferromagnetic", "kind_of_order_is_decided_in_this_method": false}, "notes_on_the_results": {"notes": ["By Löwdin's projections, N1's p orbital along the axis of Vzz holds 0.95 electrons, and the two across it 1.41 each on average; N3's p orbital along the axis of Vzz holds 1.46 electrons, and the two across it 1.15 each on average; N5's p orbital along the axis of Vzz holds 1.51 electrons, and the two across it 1.25 each on average. These counts move charge from anions to cations, so they compare only between sites with like neighbours, and to about 0.03 electron. In our tests such counts followed large changes of a gradient, but not always those of about 10%.", "Where the asymmetry is near 1, Vzz's sign and axis say little.", "The remaining notes are on the crystal's structure and ground state.", "Its volume ends 6% smaller than in the measured structure from which it began. The calculation leaves out thermal and zero-point expansion.", "The magnetic order is undecided, since the lowest states are too close to rank with confidence. The spins lie 7.5 Å or more apart and hardly couple, so they would be paramagnetic at all but the lowest temperatures."]}, "run_times": {"this_property": ["Our DFT code, r²SCAN+rVV10 single point with electric field gradients (41 atoms, 96 k-points, spin-polarised): 1.7 min on 16 vCPUs (Intel Xeon).", "Our DFT code, r²SCAN+rVV10 single point (41 atoms, 96 k-points, spin-polarised): 62 s on 16 vCPUs (AMD EPYC).", "Together these used 44 vCPU-minutes."]}}